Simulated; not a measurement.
{"material": "amorphous SiO₂/largely crystalline HfO₂ with an oxide layer of 75% Y and 25% Ge", "family": "dipole layers between amorphous silica and largely crystalline hafnia", "design": {"dopant": "Y", "codopant": "Ge", "share": 25}, "added_cations_1e14_per_cm2": {"Ge": 1.81, "Y": 5.44}, "method": "Learned potentials made this structure. NEP89 quenched the two films, and PET-MAD relaxed them, and then, with every mass set to 25 u, melted the middle of the stack at 5000 K, held it at 3200 K for 4.5 ps, cooled it to 1400 K in 9 ps and then to 100 K, and relaxed it. r²SCAN at 500 eV (PAW, Γ point, dipole correction) then relaxed it for up to 12 steps, towards 0.12 eV/Å. Atoms tagged 0 stayed where the potentials put them, and those tagged 2 moved as one body. The undoped stacks' and crystalline oxides' values were calculated beforehand in the DFT code, with the same PAW files. A threshold shift is the vacuum step of a blank, which is the same stack with a layer of HfO₂, less this stack's.", "check_against_measurements": "This method missed its check: for six elements, differences between mean shifts were 0.32 V off, where 0.25 was allowed and predicting no change gives 0.44. That supports a large change's direction, and not its size. The other quantities are unchecked. No measured shift was compared for Ge. Measured with Y alone, in other stacks: −0.14 V for 0.1 nm of its oxide, and −0.22 V for 0.7 nm (Zheng et al., IEEE Transactions on Electron Devices, 2022).", "limits": "There is no silicon channel, gate metal or fixed charge, and the layer was put at the interface by hand. The potentials have no explicit long-range electrostatics. PET-MAD's energies favour large dipoles more than r²SCAN's do, so it probably exaggerates differences between layers. The slab's free faces can set its gap. The melt's height is fixed by an assumed volume for each oxide, which the added thickness mostly repeats.", "note": "This is one small glass. Its step scatters from glass to glass by 0.6 to 1.2 V, depending on the layer, so only the mean of many is a prediction. A state's shares are as the DFT code divides it among the atoms, and another division would give other shares.", "zero_of_the_shifts": "The blank only adds HfO₂ to HfO₂, which should shift nothing, yet its vacuum step lies 0.26 ± 0.05 V from that of the stack with no layer, for an unknown cause. So the zero of these shifts is unsure by about that much, and those from the blank were mostly more negative than the measured ones.", "threshold_shift_of_all_cells_V": {"mean": -0.322, "standard_error": 0.075, "cells": 128, "mean_from_the_stack_with_no_layer": -0.057}, "r2SCAN": {"vacuum_step_hafnia_less_silica_eV": -2.828, "slab_gap_eV": 3.077, "highest_filled_state_shares": {"Si": 0.03, "O": 0.96, "Hf": 0.0, "Y": 0.01, "Ge": 0.0}, "lowest_empty_state_shares": {"Si": 0.0, "O": 0.4, "Hf": 0.6, "Y": 0.0, "Ge": 0.0}, "threshold_shift_V": 1.587, "largest_force_left_eV_per_angstrom": 0.115, "dopants": {"Ge": {"effective_coordination_number": 3.99, "oxygen_bond_angstrom": 1.75, "share_of_its_oxygens_on_Si": 0.38, "share_of_its_oxygens_on_Hf": 0.38}, "Y": {"effective_coordination_number": 4.91, "oxygen_bond_angstrom": 2.253, "share_of_its_oxygens_on_Si": 0.37, "share_of_its_oxygens_on_Hf": 0.56}}, "Si_O_Si_bridges": 42, "oxygens_on_one_Si": 12, "O_O_bonds": 0}, "structure_from_the_learned_potentials": {"cell_angstrom": [10.5, 10.5, 29.0], "elements": "Si Si O O O O Si Si O Si Si Si O O Si O O O O O Si Si Si O Si Si O O Si Si O Si O O O O O Si Si O O O O O O O O O O O Si O Si O O O Si O O O Si O O O O O O O O Si Si O O O O O Hf Hf Hf O O O Hf O O O O O Hf O Hf O Hf O O O O Hf O O Hf O Hf Hf Hf O O Hf Hf O Hf O O O O O Hf O O O O O Hf Hf Hf O Hf O Hf O O O O O O Hf O O O O O Hf O Hf Y O O O Y O O Y O O Ge O O Y Ge Y O Y O O O", "tags": "111011101000100000101010100111110001000011100110010010100101111001100101112111111212122221212121122212221112112222121112212121122211112222221121111111111111111111111", "positions_angstrom": [[0.413, 1.462, 10.244], [8.168, 1.072, 9.022], [1.788, 5.615, 9.304], [2.651, 1.291, 7.031], [2.438, 9.83, 13.456], [8.264, 9.315, 12.048], [3.377, 10.472, 12.284], [8.625, 1.405, 5.922], [8.498, 6.656, 12.076], [2.862, 2.906, 6.962], [1.826, 6.92, 8.314], [10.411, 3.842, 5.872], [4.224, 4.766, 15.546], [6.499, 3.457, 7.195], [7.624, 4.631, 7.239], [4.256, 3.054, 6.04], [7.015, 5.874, 6.415], [8.949, 10.359, 5.499], [6.127, 7.77, 12.112], [7.37, 8.236, 5.373], [8.834, 9.609, 13.529], [3.783, 0.12, 7.069], [2.078, 4.029, 9.551], [3.461, 9.398, 6.038], [7.595, 7.887, 11.532], [7.291, 8.768, 8.58], [8.755, 1.414, 7.565], [9.243, 4.489, 10.871], [9.697, 5.561, 12.042], [7.858, 4.018, 10.143], [0.326, 1.537, 11.836], [0.603, 4.189, 14.169], [2.096, 7.242, 5.168], [6.136, 8.044, 7.69], [7.091, 1.838, 5.436], [1.938, 3.741, 13.318], [9.135, 4.276, 6.785], [0.604, 6.722, 5.656], [6.324, 7.329, 6.226], [3.176, 3.6, 8.42], [2.843, 1.535, 12.218], [10.4, 9.315, 13.661], [7.648, 2.444, 9.728], [7.843, 4.937, 8.803], [9.776, 2.42, 5.29], [7.596, 7.952, 9.916], [1.669, 8.321, 9.124], [1.421, 3.504, 6.455], [3.222, 7.095, 7.491], [0.831, 2.953, 9.594], [3.409, 7.758, 6.013], [8.639, 8.682, 7.62], [6.118, 3.911, 12.642], [4.869, 7.239, 5.504], [3.076, 9.51, 11.011], [10.0, 7.893, 5.391], [8.78, 8.806, 5.972], [1.528, 0.463, 9.592], [7.026, 10.352, 8.827], [6.588, 4.271, 11.141], [3.071, 3.15, 12.317], [6.144, 5.25, 13.535], [2.896, 3.909, 10.932], [5.224, 0.85, 6.844], [3.758, 9.966, 8.53], [9.762, 4.536, 13.347], [0.579, 6.381, 12.144], [0.204, 5.249, 5.035], [0.657, 6.54, 7.273], [2.487, 9.68, 9.524], [5.748, 2.313, 6.323], [9.518, 0.726, 9.823], [3.808, 9.081, 19.021], [1.104, 2.738, 20.191], [7.965, 2.462, 23.96], [1.154, 8.116, 15.852], [7.607, 5.771, 18.754], [3.117, 4.299, 20.035], [5.113, 7.702, 19.799], [1.323, 5.644, 20.325], [3.989, 9.63, 16.113], [2.715, 5.966, 23.953], [10.44, 7.724, 19.881], [10.407, 2.465, 23.902], [1.045, 9.452, 20.322], [7.967, 5.96, 23.954], [2.709, 9.466, 23.957], [10.361, 7.717, 21.946], [9.112, 7.714, 23.532], [1.046, 7.589, 18.28], [6.525, 9.462, 22.432], [8.888, 8.658, 19.232], [9.113, 0.711, 23.534], [6.728, 1.627, 19.627], [7.638, 4.208, 22.143], [6.115, 7.158, 18.105], [7.802, 8.87, 14.543], [3.859, 0.713, 23.532], [5.111, 0.712, 21.948], [7.64, 0.709, 22.146], [4.489, 0.959, 15.798], [5.112, 7.711, 21.945], [3.859, 7.715, 23.529], [3.861, 4.214, 23.534], [0.728, 0.798, 19.614], [6.274, 9.432, 20.29], [0.46, 4.62, 17.815], [1.276, 5.967, 22.426], [0.33, 6.436, 16.749], [8.427, 3.84, 18.894], [6.525, 5.961, 22.431], [7.639, 7.713, 22.144], [5.111, 4.212, 21.949], [10.362, 0.713, 21.947], [7.775, 2.449, 16.087], [10.408, 5.966, 23.9], [4.468, 5.524, 17.37], [9.287, 6.044, 19.891], [1.834, 0.774, 17.995], [2.389, 7.717, 22.138], [2.39, 0.716, 22.141], [4.102, 5.959, 19.548], [6.524, 2.459, 22.432], [6.975, 2.653, 17.867], [1.273, 9.466, 22.427], [7.134, 10.164, 17.541], [7.854, 10.358, 19.276], [10.403, 9.466, 23.902], [1.276, 2.465, 22.429], [2.714, 2.466, 23.958], [6.581, 6.177, 20.372], [8.841, 6.625, 17.116], [5.086, 1.78, 17.501], [7.162, 2.822, 13.241], [5.15, 9.462, 23.9], [9.112, 4.21, 23.53], [5.156, 2.462, 23.906], [5.158, 5.966, 23.906], [7.96, 9.462, 23.965], [2.39, 4.215, 22.143], [9.465, 1.053, 18.935], [10.275, 4.307, 19.684], [10.362, 4.211, 21.944], [2.583, 8.759, 17.265], [0.866, 0.96, 13.748], [4.897, 10.484, 12.655], [5.783, 7.114, 15.472], [3.745, 7.106, 13.707], [5.511, 8.806, 13.768], [0.352, 2.893, 15.128], [6.165, 0.642, 14.794], [1.546, 7.705, 13.598], [2.785, 1.734, 15.3], [3.316, 7.034, 17.026], [7.516, 1.722, 14.521], [6.222, 4.495, 17.841], [0.974, 5.524, 15.057], [7.354, 8.211, 16.531], [4.857, 5.982, 14.447], [4.664, 0.727, 19.577], [3.135, 4.125, 18.011], [1.755, 2.809, 16.846], [4.595, 3.35, 12.793], [8.871, 0.735, 13.975], [3.787, 2.511, 20.192]]}, "structure_after_r2SCAN": {"cell_angstrom": [10.5, 10.5, 29.0], "elements": "Si Si O O O O Si Si O Si Si Si O O Si O O O O O Si Si Si O Si Si O O Si Si O Si O O O O O Si Si O O O O O O O O O O O Si O Si O O O Si O O O Si O O O O O O O O Si Si O O O O O Hf Hf Hf O O O Hf O O O O O Hf O Hf O Hf O O O O Hf O O Hf O Hf Hf Hf O O Hf Hf O Hf O O O O O Hf O O O O O Hf Hf Hf O Hf O Hf O O O O O O Hf O O O O O Hf O Hf Y O O O Y O O Y O O Ge O O Y Ge Y O Y O O O", "tags": "111011101000100000101010100111110001000011100110010010100101111001100101112111111212122221212121122212221112112222121112212121122211112222221121111111111111111111111", "positions_angstrom": [[0.416, 1.446, 10.219], [8.178, 1.063, 9.018], [1.788, 5.607, 9.31], [2.651, 1.291, 7.031], [2.458, 9.738, 13.464], [8.244, 9.235, 12.188], [3.431, 10.384, 12.318], [8.625, 1.405, 5.922], [8.563, 6.614, 12.092], [2.862, 2.906, 6.962], [1.826, 6.92, 8.314], [10.411, 3.842, 5.872], [4.34, 4.627, 15.652], [6.499, 3.457, 7.195], [7.624, 4.631, 7.239], [4.256, 3.054, 6.04], [7.015, 5.874, 6.415], [8.949, 10.359, 5.499], [6.165, 7.644, 12.125], [7.37, 8.236, 5.373], [8.858, 9.51, 13.657], [3.783, 0.12, 7.069], [2.057, 4.012, 9.538], [3.461, 9.398, 6.038], [7.63, 7.825, 11.548], [7.291, 8.768, 8.58], [8.755, 1.414, 7.565], [9.299, 4.478, 10.873], [9.746, 5.501, 12.085], [7.901, 4.016, 10.149], [0.334, 1.544, 11.817], [0.608, 4.02, 14.215], [2.096, 7.242, 5.168], [6.136, 8.044, 7.69], [7.091, 1.838, 5.436], [1.956, 3.594, 13.385], [9.135, 4.276, 6.785], [0.604, 6.722, 5.656], [6.324, 7.329, 6.226], [3.176, 3.6, 8.42], [2.882, 1.445, 12.269], [10.432, 9.234, 13.77], [7.691, 2.446, 9.73], [7.843, 4.937, 8.803], [9.776, 2.42, 5.29], [7.628, 7.984, 9.94], [1.675, 8.319, 9.132], [1.421, 3.504, 6.455], [3.222, 7.095, 7.491], [0.809, 2.928, 9.544], [3.409, 7.758, 6.013], [8.639, 8.682, 7.62], [6.141, 3.847, 12.7], [4.869, 7.239, 5.504], [3.148, 9.48, 11.007], [10.0, 7.893, 5.391], [8.78, 8.806, 5.972], [1.555, 0.445, 9.635], [7.026, 10.352, 8.827], [6.684, 4.223, 11.229], [3.074, 3.07, 12.32], [6.163, 5.167, 13.623], [2.81, 3.835, 10.954], [5.224, 0.85, 6.844], [3.758, 9.966, 8.53], [9.796, 4.441, 13.375], [0.632, 6.306, 12.269], [0.204, 5.249, 5.035], [0.657, 6.54, 7.273], [2.512, 9.664, 9.536], [5.748, 2.313, 6.323], [9.527, 0.688, 9.811], [3.857, 8.773, 19.212], [1.149, 2.425, 20.329], [8.017, 2.104, 24.121], [1.218, 7.839, 16.0], [7.631, 5.47, 18.875], [3.096, 3.918, 20.162], [5.139, 7.346, 19.937], [1.344, 5.312, 20.49], [3.967, 9.425, 16.281], [2.768, 5.609, 24.115], [10.509, 7.388, 20.038], [10.459, 2.107, 24.064], [1.112, 9.114, 20.492], [8.019, 5.603, 24.116], [2.761, 9.108, 24.119], [10.413, 7.36, 22.107], [9.164, 7.356, 23.694], [1.087, 7.262, 18.417], [6.577, 9.104, 22.594], [8.974, 8.388, 19.453], [9.165, 0.353, 23.696], [6.782, 1.339, 19.854], [7.69, 3.851, 22.304], [6.148, 6.84, 18.239], [7.882, 8.76, 14.711], [3.911, 0.356, 23.694], [5.163, 0.354, 22.109], [7.692, 0.352, 22.308], [4.482, 0.746, 15.971], [5.164, 7.354, 22.107], [3.911, 7.357, 23.691], [3.914, 3.856, 23.696], [0.799, 0.466, 19.772], [6.331, 9.076, 20.457], [0.448, 4.342, 17.966], [1.328, 5.609, 22.588], [0.329, 6.165, 16.879], [8.452, 3.525, 19.045], [6.577, 5.603, 22.593], [7.691, 7.356, 22.306], [5.163, 3.855, 22.111], [10.415, 0.356, 22.108], [7.778, 2.254, 16.228], [10.46, 5.608, 24.061], [4.452, 5.148, 17.546], [9.317, 5.73, 20.029], [1.804, 0.43, 18.104], [2.441, 7.36, 22.3], [2.442, 0.359, 22.303], [4.122, 5.581, 19.739], [6.576, 2.102, 22.594], [7.013, 2.34, 18.04], [1.325, 9.109, 22.589], [7.214, 9.944, 17.763], [7.918, 10.072, 19.506], [10.455, 9.109, 24.064], [1.328, 2.108, 22.591], [2.766, 2.108, 24.12], [6.632, 5.848, 20.52], [8.854, 6.375, 17.261], [5.136, 1.477, 17.692], [7.109, 2.722, 13.376], [5.202, 9.104, 24.062], [9.164, 3.853, 23.692], [5.208, 2.104, 24.068], [5.21, 5.608, 24.067], [8.013, 9.105, 24.127], [2.442, 3.858, 22.304], [9.527, 0.777, 19.16], [10.279, 3.989, 19.833], [10.414, 3.854, 22.106], [2.624, 8.471, 17.426], [0.88, 0.872, 13.687], [4.936, 10.374, 12.742], [5.868, 7.068, 15.507], [3.783, 7.014, 13.856], [5.624, 8.686, 13.796], [0.334, 2.692, 15.136], [6.148, 0.512, 14.938], [1.597, 7.624, 13.711], [2.822, 1.598, 15.468], [3.454, 6.777, 17.236], [7.491, 1.602, 14.627], [6.228, 4.171, 18.015], [0.98, 5.269, 15.208], [7.383, 8.006, 16.669], [4.91, 5.896, 14.581], [4.74, 0.382, 19.74], [3.106, 3.759, 18.126], [1.622, 2.508, 16.942], [4.599, 3.33, 12.755], [8.852, 0.644, 14.046], [3.794, 2.144, 20.359]]}, "run_times": ["melt and quench of 2 cells with the learned potential PET-MAD, 64 runs (165 atoms): 2,286 to 6,324 s each on 4 vCPUs (AMD EPYC, Intel Xeon).", "r²SCAN relaxation, 128 runs (165 atoms): 93 to 1,275 s each on 16 vCPUs (AMD EPYC, Intel Xeon).", "HSE06 single point, 4 runs (165 atoms): 415 to 929 s each on 16 vCPUs (AMD EPYC, Intel Xeon)."]}